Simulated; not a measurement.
{"formula": "CsRbCeBr6", "space_group": "P-31c", "property": "electric field gradients and quadrupole couplings", "method": {"name": "r²SCAN+rVV10", "program": "dft", "known_error": "In our tests on 74 crystals, 83 quadrupole couplings of various elements lay typically 10% from the measured ones, and within 25% four times in five, though small ones can be far off."}, "notes": ["The gradients are for atoms at rest. Vzz is the tensor's principal value of largest size. A coupling is the size of eQVzz/h, for the isotope's tabulated quadrupole moment Q (Stone, IAEA, INDC(NDS)-0833, 2021).", "Spin–orbit coupling is left out, which can move the gradients at and beside Ce. In our tests it moved some heavy elements' by next to nothing, and Bi's in Bi₂Se₃ by over half.", "The remaining notes are on the crystal's structure and ground state.", "r²SCAN leaves the 4f electron of trivalent Ce at the Fermi level, which can make an insulator a metal. A partly filled 4f shell has several states in r²SCAN, and a calculation can end in one that is up to 0.1 eV per atom above the lowest.", "The gap of a halide in r²SCAN+rVV10 is typically 25 to 35% too narrow, by our tests."], "caution": "The crystal's structure or ground state is in some doubt; see the notes after the results.", "values": {"sites": {"Cs": {"Vzz_1e21_V_per_m2": 4.64, "asymmetry": 0.0, "isotope": "133Cs", "quadrupole_coupling_size_MHz": 0.385, "highest_NQR_line_MHz": 0.082}, "Rb": {"Vzz_1e21_V_per_m2": 1.85, "asymmetry": 0.0, "isotope": "87Rb", "quadrupole_coupling_size_MHz": 5.96, "highest_NQR_line_MHz": 2.98}, "Ce": {"Vzz_1e21_V_per_m2": 1.27, "asymmetry": 0.0}, "Br": {"Vzz_1e21_V_per_m2": 8.71, "asymmetry": 0.16, "Vzz_axis": "towards a neighbouring Ce", "isotope": "79Br", "quadrupole_coupling_size_MHz": 65.0, "highest_NQR_line_MHz": 32.6}}}, "structure": {"cell": {"a": 8.441, "c": 12.702}, "sites": [["Cs", "2b", 0, 0, 0], ["Rb", "2c", "1/3", "2/3", 0.25], ["Ce", "2d", "2/3", "1/3", 0.25], ["Br", "12i", 0.057, 0.4018, 0.6247]], "relaxed_in": "r²SCAN+rVV10", "starting_structure": "a calculated one from the Alexandria database"}, "ground_state": {"method": "r²SCAN+rVV10", "program": "dft", "energy_above_hull_meV_per_atom": 76, "magnetic_order": "none"}, "notes_on_the_results": {"notes": ["By Löwdin's projections, Br's p orbital along the axis of Vzz holds 1.70 electrons, and the two across it 1.84 each on average. These counts move charge from anions to cations, so they compare only between sites with like neighbours, and to about 0.03 electron. In our tests an imbalance of under 0.2 electron followed the gradient poorly.", "The remaining notes are on the crystal's structure and ground state.", "Its Ce comes out tetravalent, with no moment, which is doubtful in a compound without N, O, F or Cl: in our tests Ce was trivalent in all 30 such compounds that had a gap and a measured structure, though most of their formulas ask for that. So the real crystal, if it exists, may have moments on Ce, and then a narrower gap or none, whatever the method's usual error."]}, "run_times": {"this_property": ["r²SCAN+rVV10 single point with electric field gradients (18 atoms, 48 k-points): 2.2 min on 4 vCPUs (Intel Xeon).", "r²SCAN+rVV10 single point (18 atoms, 48 k-points): 2.9 min on 4 vCPUs (Intel Xeon).", "Together these used 20 vCPU-minutes."]}}